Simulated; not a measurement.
{"formula": "Mg8Ir2Cu", "space_group": "C2/m", "property": "electric field gradients and quadrupole couplings", "method": {"name": "r²SCAN", "program": "dft", "known_error": "These runs use's own PAW data, which differ from the ground state's."}, "notes": ["The gradients are for atoms at rest. Vzz is the tensor's principal value of largest size. A coupling is the size of eQVzz/h, for the isotope's tabulated quadrupole moment Q (Stone, IAEA, INDC(NDS)-0833, 2021). A site's number counts its element's sites in the structure's order.", "Spin–orbit coupling is left out, which can move the gradients at and beside Ir. In our tests it moved some heavy elements' by next to nothing, and Bi's in Bi₂Se₃ by over half."], "caution": "Some of these results are doubtful; see the notes after them.", "structure": {"cell": {"a": 14.52, "b": 4.467, "c": 6.542, "beta": 112.86}, "sites": [["Mg", "4i", 0.1221, 0, 0.4361], ["Mg", "4i", 0.1678, 0, 0.913], ["Mg", "4i", 0.3262, 0, 0.7694], ["Mg", "4i", 0.4754, 0, 0.2622], ["Ir", "4i", 0.3048, 0, 0.3372], ["Cu", "2a", 0, 0, 0]], "relaxed_in": "r²SCAN", "starting_structure": "a calculated one from the Alexandria database"}, "values": {"sites": {"Mg1": {"Vzz_1e21_V_per_m2": 1.68, "asymmetry": 0.64, "isotope": "25Mg", "quadrupole_coupling_size_MHz": 8.07, "highest_NQR_line_MHz": 2.27}, "Mg2": {"Vzz_1e21_V_per_m2": -0.87, "asymmetry": 0.85, "isotope": "25Mg", "quadrupole_coupling_size_MHz": 4.16, "highest_NQR_line_MHz": 1.13}, "Mg3": {"Vzz_1e21_V_per_m2": 0.55, "asymmetry": 0.97, "isotope": "25Mg", "quadrupole_coupling_size_MHz": 2.64, "highest_NQR_line_MHz": 0.703}, "Mg4": {"Vzz_1e21_V_per_m2": -1.69, "asymmetry": 0.21, "isotope": "25Mg", "quadrupole_coupling_size_MHz": 8.13, "highest_NQR_line_MHz": 2.42}, "Ir": {"Vzz_1e21_V_per_m2": -9.43, "asymmetry": 0.47, "Vzz_axis": "at 62° to its shortest bond (to Mg)", "isotope": "191Ir", "quadrupole_coupling_size_MHz": 186, "highest_NQR_line_MHz": 96.4}, "Cu": {"Vzz_1e21_V_per_m2": 2.62, "asymmetry": 0.81, "isotope": "63Cu", "quadrupole_coupling_size_MHz": 13.9, "highest_NQR_line_MHz": 7.69}}}, "ground_state": {"method": "r²SCAN", "program": "dft", "energy_above_hull_meV_per_atom": 71, "magnetic_order": "none"}, "notes_on_the_results": {"notes": ["By Löwdin's projections in the DFT code, Ir's d orbitals hold 8.84 electrons, and dxy + dx²−y² − (dxz + dyz)/2 − dz² is −0.01, with z along the axis of Vzz. These counts move charge from anions to cations, so they compare only between sites with like neighbours, and to about 0.03 electron. A positive imbalance makes Vzz more positive, but uneven p orbitals, which aren't counted, often outweigh it.", "The gradient at Ir is less sure than the known error says.", "At Mg1, Mg2, Mg3, Mg4 and Cu, a coarser mesh of k-points may change the gradient by up to a quarter, or by 0.04 × 10²¹ V/m² where it is small.", "Where the asymmetry is near 1, Vzz's sign and axis say little."]}, "run_times": {"this_property": ["r²SCAN single point with electric field gradients (11 atoms, 1,024 k-points): 2.4 min on 4 vCPUs (Intel Xeon).", "r²SCAN single point with electric field gradients on a coarser k-mesh as a check (11 atoms, 480 k-points): 80 s on 4 vCPUs (Intel Xeon).", "r²SCAN single point (11 atoms, 480 k-points): 17 s on 16 vCPUs (AMD EPYC).", "Together these used 20 vCPU-minutes."]}}